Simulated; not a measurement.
{"formula": "LaFe2Ga2C", "space_group": "P4/mmm", "property": "optical response and colour of a metal", "method": {"name": "r²SCAN", "program": "dft", "known_error": "In our tests on 21 metals, its reflectance near 633 nm missed the measured one by 4 percentage points in the median, but by 19 to 28 in copper, TiN and AuAl₂, and in an earlier test by 38 in VN."}, "notes": ["The spectrum is that of independent particles, without local fields or spin–orbit coupling. The free electrons' damping isn't calculated, but taken as 0.1 eV. The transitions between bands are smeared by 0.1 eV, and their lifetimes, which would smooth peaks and dips, are left out.", "A reflectance is a flat surface's at normal incidence, and the colour is that of its mirror reflection in daylight. They and ε are means over polarisations. The film is free-standing and has that mean ε, and the sunlight is AM1.5G. The sphere is far smaller than the wavelength, and a value for a range is a mean over photon energy.", "These are the figures of the magnetic order that is given, and can change much with that order. The plasma energy and colour can be far off if the moments are false. r²SCAN misplaces the f levels of La, so the transitions from or to them are unreliable.", "The lowest plasmon is taken as the first energy at which ε₁ rises through zero with an ε₂ under 2, or under 5 if that zero is sharp. The strongest peak of energy loss can lie far higher. Over 8 eV ε₁ often grazes zero, so the plasmon can be many eV wide, and another zero could have counted. Its energy hasn't been tested against measurement.", "The remaining notes are on the crystal's structure and ground state.", "r²SCAN puts the magnetic metals Cr, Fe and Co too low in energy beside many of their compounds, so one that has been made can seem unstable, most of all where that element is among its competing phases.", "r²SCAN can give a metal moments that are too large, or that the real one lacks, and can choose the wrong order."], "values": {"unscreened_plasma_energy_of_free_electrons_eV": 2.58, "least_unscreened_plasma_energy_over_polarisations_eV": 1.93, "polarisation_of_plasmon_and_onset": "across c", "lowest_plasmon_eV": 14.6, "interband_onset_eV": null, "reflectance_percent": {"450 nm": 51, "550 nm": 49, "633 nm": 52, "650 nm": 52}, "permittivity_at_633_nm": {"ε1": 2.0, "ε2": 20}, "interband_ε2": {"0.5 eV": 34, "0.75 eV": 27, "1 eV": 32, "1.25 eV": 37, "1.5 eV": 29, "2 eV": 19, "3 eV": 14, "5 eV": 10}, "colour_CIELAB": {"L*": 76, "a*": 2, "b*": 0, "C*": 2}, "sunlight_absorbed_by_an_opaque_piece_percent": 46, "daylight_through_a_10_nm_film_percent": 25, "width_of_hyperbolic_range_eV": 0.0, "absorption_of_a_small_sphere_in_water_um2_per_um3": {"400 to 700 nm": 15, "700 to 1350 nm": 4.4}, "mean_interband_ε2_from_800_to_2500_nm": 32}, "structure": {"cell": {"a": 4.028, "c": 5.648}, "sites": [["La", "1a", 0, 0, 0], ["Fe", "2e", 0, 0.5, 0.5], ["Ga", "2h", 0.5, 0.5, 0.2384], ["C", "1b", 0, 0, 0.5]], "relaxed_in": "r²SCAN", "starting_structure": "a calculated one from the Alexandria database"}, "ground_state": {"method": "r²SCAN", "program": "dft", "energy_above_hull_meV_per_atom": 174, "magnetic_order": "antiferromagnetic"}, "notes_on_the_results": {"notes": ["The free electrons' plasma energy is 2.58 eV (2.8 across c and 1.9 along c). The plasmon is given for light polarised across c, where the crystal conducts best. That polarisation's ε₁ first rises through zero at 0.61 eV, but with an ε₂ of 32 that is too damped to count as a plasmon. The lowest zero that is sharp, or has little loss, is the plasmon at 14.60 eV.", "Up to 8 eV, the mean ε₂ of the transitions between bands has local peaks of 37 at 1.2 eV and 11 at 5.2 eV. For light polarised across c, the ε₂ of the transitions between bands is already over 1 at 0.3 eV, the lowest energy that is looked at, so no onset is given. A clear window, in which it stays under 1 just above the plasmon, is looked for only where the plasmon lies under 5 eV.", "The absorption of a small sphere of it in water has no strong, clear peak between 0.5 and 5 eV, but rises to 44 μm² per μm³ by 5 eV. The sphere's plasmon needs ε₁ near −3.5 and a small ε₂.", "From 4.23 eV to 5.21 eV, ε₁ is negative for one polarisation and positive for another, and that is the widest of several such stretches. But to count as hyperbolic it has to be larger in size than ε₂ in both, and no such range is 0.05 eV wide. Within that stretch it comes nearest at 4.88 eV, where ε is 3.1 + 9.4i across c and −2.3 + 9.0i along c."]}, "run_times": {"this_property": ["r²SCAN single point with independent-particle optics (12 atoms, 432 k-points, 174 bands, k·p interpolation between the k-points, spin-polarised): 65 s on 16 vCPUs (AMD EPYC)."]}}